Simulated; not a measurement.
{"reaction": "Sr(NH2)2 → Sr(NH2) + NH2", "what": "Loss of NH2 from diamidostrontium as a radical, in the gas", "ligands": {"NH2": "amido"}, "about": "Each species is calculated as one uncharged molecule in vacuum, in its lowest form found, whatever its form in a real solid, liquid or vapour. Molecules are chosen to fill series, and some have never been made.", "series": ["Loss of NH2 from M(NH2)2 as a radical, in the gas", "Loss of X from SrX2 as a radical, in the gas"], "method": {"program": "The DFT code, in Gaussian basis sets, with all electrons and scalar relativity (X2C).", "structures": "Shapes, conformers and spins were searched with the learned potential OrbMol-v2. The lowest few of each spin were then relaxed in PBE0-D3(BJ), which also gave the harmonic vibrations. That used x2c-TZVPPall on C and H, and the energies' basis on other atoms.", "energies": "Single points on those structures, each with a search for lower electronic states, in x2c-TZVPPall (quadruple zeta from K on) with added diffuse functions, and with no counterpoise correction. Open shells are unrestricted, and so is a singlet where that lowers it. Each species has the spin that is lowest in ωB97M-V, which is the main method. ωB97M(2) is a double hybrid.", "CCSD(T)": "On restricted Hartree–Fock orbitals, in x2c-TZVPPall, plus MP2's change on going to x2c-QZVPPall with added diffuse functions. Hf to Hg instead have cc-pwCVTZ-PP and cc-pwCVQZ-PP, with core potentials. The valence is correlated, with any shells just under it, and the rest is frozen. It isn't extrapolated to a complete basis.", "thermal_terms": "An ideal gas at 1 bar, of rigid rotors with PBE0-D3(BJ)'s unscaled harmonic vibrations. The entropy of modes under about 100 cm⁻¹ is damped by Grimme's formula. Only one conformer counts, so entropies and free energies of floppy molecules are rough. All the methods share these terms, and the spin–orbit shift.", "charges_and_bond_orders": "Intrinsic charges and spin populations come from the DFT code's own form of intrinsic atomic orbitals, and bond orders are Wiberg–Mayer indices in similar orbitals.", "spin_orbit_coupling": "Its shift is that of self-consistent two-component PBE0, in a triple-zeta basis with spin–orbit core potentials on heavy atoms. A light degenerate radical has its first-order lowering instead, and a free F, Cl or Br atom has its hydride's shift plus that lowering (an atom's from the DFT code's built-in PBE atom)."}, "check_against_measurements": "This reaction counts as unchecked, as the check had too few cases like it. On 36 measured main-group bond enthalpies (nearly all to H, halogens or alkyls, and none of them to Ga or In), ωB97M-V is off by a mean of 10 kJ/mol (3.1%), and passes the marks that were set beforehand.", "check_of_the_search": "Of 139 random reactions that were searched again, with 2.5 times the effort and other random starts, 0 of 263 species and 2 of 32 saddles came out over 4 kJ/mol lower. The largest fall in a barrier was 41 kJ/mol (13%). The reaction enthalpies moved by a mean of 0.1 kJ/mol (0.04%). That leaves out 1 whose repeat hadn't ended.", "products_less_reactants": {"enthalpy_at_298_K_kJ_per_mol": {"ωB97M-V": 311.9, "PBE0-D3(BJ)": 290.1, "r²SCAN-D4": 290.3, "ωB97M(2)": 297.9, "CCSD(T)": 303.1}, "agreement": "The 5 values agree on its sign. They span 22 kJ/mol, or 7% of ωB97M-V's.", "its_parts_kJ_per_mol": {"ωB97M-V electronic energy": 320.6, "spin–orbit shift": 0.0, "PBE0-D3(BJ) zero-point energy": -10.9, "heating to 298 K": 2.1}, "PBE0-D3(BJ)_entropy_at_298_K_J_per_mol_K": 131, "ωB97M-V_Gibbs_energy_at_1_bar_kJ_per_mol": {"298 K": 273, "500 K": 246, "700 K": 220}, "D3(BJ)_dispersion's_part_of_PBE0's_value_kJ_per_mol": 1.6}, "the_broken_bond_in_PBE0-D3(BJ)": {"ligand": "NH2", "distances_Å": {"Sr–N": 2.286}, "bond_order": 0.42, "relaxed_force_constant_N_per_m": 159, "ligand's_intrinsic_charge_e": -0.93, "ligand's_Bader_charge_e": -0.8, "electronic_energy_to_part_the_unrelaxed_fragments_kJ_per_mol": 299, "their_relaxation_afterwards_kJ_per_mol": {"the rest": -1, "the ligand": 0}}, "ceilings_on_the_rate": {"method": "A rough ceiling, as no path was searched: the equilibrium constant, times the rate at which the two products would rejoin if every collision of hard spheres 5 Å across did so, and at most kT/h. A barrier to rejoining, a change of spin or the need to line up makes the real rate lower, perhaps by powers of ten. It's the forward rate alone, in the high-pressure limit, so a small molecule at a reactor's pressure can be far slower, and a surface far faster. The rates aren't checked against measurements, and an error of 10 kJ/mol changes one 8-fold at 300 °C. The methods share their entropies, whose error can be tenfold too, and isn't in the spread.", "200 °C": {"log10_of_the_rate_per_s": {"ωB97M-V": -17.5, "PBE0-D3(BJ)": -15.1, "r²SCAN-D4": -15.1, "ωB97M(2)": -16.0, "CCSD(T)": -16.5}, "spread_across_methods_in_powers_of_ten": 2.4, "in_ωB97M-V": {"set_by": "the products' parting", "ΔH_kJ_per_mol": 310, "log10_of_the_prefactor_of_exp(−ΔH/RT)_per_s": 16.7}}, "300 °C": {"log10_of_the_rate_per_s": {"ωB97M-V": -11.6, "PBE0-D3(BJ)": -9.6, "r²SCAN-D4": -9.6, "ωB97M(2)": -10.3, "CCSD(T)": -10.8}, "spread_across_methods_in_powers_of_ten": 2.0, "in_ωB97M-V": {"set_by": "the products' parting", "ΔH_kJ_per_mol": 308, "log10_of_the_prefactor_of_exp(−ΔH/RT)_per_s": 16.6}}, "400 °C": {"log10_of_the_rate_per_s": {"ωB97M-V": -7.4, "PBE0-D3(BJ)": -5.7, "r²SCAN-D4": -5.7, "ωB97M(2)": -6.3, "CCSD(T)": -6.7}, "spread_across_methods_in_powers_of_ten": 1.7, "in_ωB97M-V": {"set_by": "the products' parting", "ΔH_kJ_per_mol": 307, "log10_of_the_prefactor_of_exp(−ΔH/RT)_per_s": 16.4}}}, "species": [{"species": "Sr(NH2)2", "name": "diamidostrontium", "formula": "H4N2Sr", "spin": "singlet", "starts_relaxed": {"by the learned potential": 32, "by DFT, until clearly higher": 3}, "in_PBE0-D3(BJ)": {"bonds_to_the_centre": [{"ligand": "NH2", "count": 2, "distances_Å": {"Sr–N": 2.286}, "bond_order": 0.42, "relaxed_force_constant_N_per_m": 159, "ligand's_intrinsic_charge_e": -0.93}], "angles_degrees": {"N–Sr–N": [123]}, "centre's_charge_e": {"intrinsic": 1.86, "Bader": 1.59}, "dipole_moment_D": 5.27, "highest_filled_level_eV": -5.23, "orbital_gap_eV": 3.87, "zero_point_energy_kJ_per_mol": 120.3, "entropy_at_298_K_J_per_mol_K": 328, "strongest_harmonic_infrared_bands_[cm⁻¹,km/mol]": [[334, 40], [446, 258], [456, 235], [465, 52], [1548, 32]], "atoms_Å": "Sr 0.000 0.000 0.000; N -0.379 -0.173 -2.247; H 0.261 -0.053 -3.026; H -1.265 -0.396 -2.689; N -1.625 -0.316 1.576; H -2.596 -0.549 1.395; H -1.568 -0.266 2.588"}}, {"species": "Sr(NH2)", "name": "amidostrontium", "formula": "H2NSr", "spin": "doublet", "⟨S²⟩_in_ωB97M-V": 0.75, "starts_relaxed": {"by the learned potential": 16, "by DFT, until clearly higher": 3}, "in_PBE0-D3(BJ)": {"bonds_to_the_centre": [{"ligand": "NH2", "count": 1, "distances_Å": {"Sr–N": 2.242}, "bond_order": 0.42, "relaxed_force_constant_N_per_m": 186, "ligand's_intrinsic_charge_e": -0.96}], "centre's_charge_e": {"intrinsic": 0.96, "Bader": 0.8}, "centre's_intrinsic_spin_population": 0.96, "dipole_moment_D": 1.65, "highest_filled_level_eV": -3.67, "orbital_gap_eV": 1.99, "zero_point_energy_kJ_per_mol": 59.0, "entropy_at_298_K_J_per_mol_K": 264, "strongest_harmonic_infrared_bands_[cm⁻¹,km/mol]": [[444, 77], [484, 68], [1545, 58], [3504, 2], [3583, 2]], "atoms_Å": "Sr 0.000 0.000 0.000; N 0.968 0.267 2.005; H 0.894 1.064 2.631; H 1.579 -0.381 2.492"}}, {"species": "NH2", "name": "aminyl radical", "formula": "H2N", "smiles": "[NH2]", "spin": "doublet", "⟨S²⟩_in_ωB97M-V": 0.753}], "run_times": ["search over shapes, conformers and spins, with the learned potential OrbMol-v2, 3 runs (3 to 7 atoms): 11 to 28 s each on 4 vCPUs (AMD EPYC).", "PBE0-D3(BJ) relaxations and vibrations, in the DFT code, 3 runs (3 to 7 atoms): 11 to 230 s each on 4 vCPUs (AMD EPYC).", "single points in four functionals, with PBE0's charges and bond orders, in the DFT code, 3 runs (3 to 7 atoms): 13 to 110 s each on 4 vCPUs (AMD EPYC).", "PBE0 single points without and with spin–orbit coupling, in the DFT code, 3 runs (3 to 7 atoms): 6 to 20 s each on 4 vCPUs (AMD EPYC).", "CCSD(T) in a triple-zeta basis, and MP2 in a quadruple-zeta one, in the DFT code (7 atoms): 30 s on 8 vCPUs (AMD EPYC).", "CCSD(T) in a triple-zeta basis, and MP2 in a quadruple-zeta one, in the DFT code, 2 runs (3 to 4 atoms): 6 to 66 s each on 4 vCPUs (AMD EPYC).", "PBE0-D3(BJ) single points of the two unrelaxed fragments, in the DFT code (4 atoms): 12 s on 4 vCPUs (AMD EPYC)."]}